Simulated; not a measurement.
{"series": "A free film of polar orthorhombic (Pca2₁) HfO2 with (110) faces, 8 layers of cations thick, at its crystal's own lattice, with n × (H2O taken up) on each face of the cell", "what_changes": "the number n", "about": "These values are gathered from the members' own records, and the series may have further members that aren't given here. A pair of members is compared in the methods that have both. The methods disagree on it if two put it in opposite orders, each by more than any stated margin, and it's otherwise too close to tell if one is within that margin. Signs are counted likewise. A percentage is null where the mean size is within the margin. Agreement between methods doesn't show that they're right.", "quantities": [{"quantity": "the mean surface energy of its two faces, against free H2O at 0 K, in J/m²", "methods_and_checks": ["Single points, in VASP unless another code is named, on r²SCAN+rVV10 structures that the learned potential PET-MAD searched, at 0 K with static nuclei. One-shot HSE06 is HSE06's energy and levels on r²SCAN+rVV10's orbitals, without self-consistency. r²SCAN+rVV10's adsorption energies of water, with no vibrations, against 10 heats measured on oxides' powders: 39% off on average (our mark is 25%), and 10 are too large in size; the changes between them are 59% off (mark 50%), and 26 of 33 go the right way. This missed our marks. r²SCAN+rVV10's adsorption energies of water and ammonia, with no vibrations, against 6 from thermal desorption off single faces of TiO2 and MgO: 24% off on average (our mark is 25%), and 5 are too large in size; the changes between them are 40% off (mark 50%), and 6 of 6 go the right way. This met our marks. r²SCAN+rVV10's surface energies with water, against 7 measured on powders: 62% off on average (our mark is 25%), and 0 are too large in size; the changes between them are 92% off (mark 50%), and 13 of 17 go the right way. This missed our marks. A search with twice the effort, from another seed, found a lower form, by over 0.02 J/m², in 3 of 34 films with an ending or moved ions that keep their phase. The largest gain was 0.09 J/m², or 8% of their mean surface energy. The records give the forms so found, but a film with no such start may have missed as much."], "members": [{"member": "n = 1", "r²SCAN+rVV10": 1.021, "r²SCAN": 0.821, "PBEsol": 0.755, "LDA": 0.819, "one-shot HSE06": 0.73}, {"member": "n = 2", "r²SCAN+rVV10": 0.216, "r²SCAN": 0.08, "PBEsol": 0.076, "LDA": -0.023, "one-shot HSE06": 0.074}, {"member": "n = 3", "r²SCAN+rVV10": -0.319, "r²SCAN": -0.374, "PBEsol": -0.425, "LDA": -0.741, "one-shot HSE06": -0.27}, {"member": "n = 4", "note": "Some of its molecules are on no cation, and its levels depend on how those are turned, so they aren't compared.", "r²SCAN+rVV10": -0.682, "r²SCAN": -0.674, "PBEsol": -0.738, "LDA": -1.196, "one-shot HSE06": -0.493}, {"member": "n = 5", "note": "Some of its molecules are on no cation, and its levels depend on how those are turned, so they aren't compared.", "r²SCAN+rVV10": -0.952, "r²SCAN": -0.902, "PBEsol": -1.006, "LDA": -1.608, "one-shot HSE06": -0.677}], "agreement": {"margin": 0.02, "all methods": {"on_each_member's_sign": {"agree": 4, "disagree": 1}, "on_each_pair's_order": {"agree": 10, "disagree": 0}}, "r²SCAN against r²SCAN+rVV10": {"on_each_member's_sign": {"agree": 5, "disagree": 0}, "on_each_pair's_order": {"agree": 10, "disagree": 0}, "mean_difference": -0.0666, "mean_absolute_difference_as_percent_of_the_mean_size": 14.1, "mean_absolute_difference_in_changes_between_members_as_percent_of_their_mean_size": 13.3}, "PBEsol against r²SCAN+rVV10": {"on_each_member's_sign": {"agree": 5, "disagree": 0}, "on_each_pair's_order": {"agree": 10, "disagree": 0}, "mean_difference": -0.124, "mean_absolute_difference_as_percent_of_the_mean_size": 19.5, "mean_absolute_difference_in_changes_between_members_as_percent_of_their_mean_size": 10.5}, "LDA against r²SCAN+rVV10": {"on_each_member's_sign": {"agree": 4, "disagree": 1}, "on_each_pair's_order": {"agree": 10, "disagree": 0}, "mean_difference": -0.407, "mean_absolute_difference_as_percent_of_the_mean_size": 63.7, "mean_absolute_difference_in_changes_between_members_as_percent_of_their_mean_size": 24.4}, "one-shot HSE06 against r²SCAN+rVV10": {"on_each_member's_sign": {"agree": 5, "disagree": 0}, "on_each_pair's_order": {"agree": 10, "disagree": 0}, "mean_difference": 0.016, "mean_absolute_difference_as_percent_of_the_mean_size": 29.7, "mean_absolute_difference_in_changes_between_members_as_percent_of_their_mean_size": 30.2}}}, {"quantity": "the film's energy over the compound's usual crystal, against free H2O at 0 K, in meV per cation", "methods_and_checks": ["Single points, in VASP unless another code is named, on r²SCAN+rVV10 structures that the learned potential PET-MAD searched, at 0 K with static nuclei. One-shot HSE06 is HSE06's energy and levels on r²SCAN+rVV10's orbitals, without self-consistency. r²SCAN+rVV10's adsorption energies of water, with no vibrations, against 10 heats measured on oxides' powders: 39% off on average (our mark is 25%), and 10 are too large in size; the changes between them are 59% off (mark 50%), and 26 of 33 go the right way. This missed our marks. r²SCAN+rVV10's adsorption energies of water and ammonia, with no vibrations, against 6 from thermal desorption off single faces of TiO2 and MgO: 24% off on average (our mark is 25%), and 5 are too large in size; the changes between them are 40% off (mark 50%), and 6 of 6 go the right way. This met our marks. r²SCAN+rVV10's surface energies with water, against 7 measured on powders: 62% off on average (our mark is 25%), and 0 are too large in size; the changes between them are 92% off (mark 50%), and 13 of 17 go the right way. This missed our marks. A search with twice the effort, from another seed, found a lower form, by over 0.02 J/m², in 3 of 34 films with an ending or moved ions that keep their phase. The largest gain was 0.09 J/m², or 8% of their mean surface energy. The records give the forms so found, but a film with no such start may have missed as much."], "members": [{"member": "n = 1", "r²SCAN+rVV10": 335.5, "r²SCAN": 295.5, "PBEsol": 274.9, "LDA": 281.7, "one-shot HSE06": 279.6}, {"member": "n = 2", "r²SCAN+rVV10": 106.2, "r²SCAN": 84.4, "PBEsol": 81.5, "LDA": 42.1, "one-shot HSE06": 93.0}, {"member": "n = 3", "r²SCAN+rVV10": -46.1, "r²SCAN": -44.8, "PBEsol": -61.0, "LDA": -162.4, "one-shot HSE06": -4.9}, {"member": "n = 4", "note": "Some of its molecules are on no cation, and its levels depend on how those are turned, so they aren't compared.", "r²SCAN+rVV10": -149.4, "r²SCAN": -130.2, "PBEsol": -150.0, "LDA": -291.9, "one-shot HSE06": -68.6}, {"member": "n = 5", "note": "Some of its molecules are on no cation, and its levels depend on how those are turned, so they aren't compared.", "r²SCAN+rVV10": -226.1, "r²SCAN": -195.0, "PBEsol": -226.5, "LDA": -409.1, "one-shot HSE06": -120.8}], "agreement": {"margin": 3.0, "all methods": {"on_each_member's_sign": {"agree": 5, "disagree": 0}, "on_each_pair's_order": {"agree": 10, "disagree": 0}}, "r²SCAN against r²SCAN+rVV10": {"on_each_member's_sign": {"agree": 5, "disagree": 0}, "on_each_pair's_order": {"agree": 10, "disagree": 0}, "mean_difference": -2.04, "mean_absolute_difference_as_percent_of_the_mean_size": 13.1, "mean_absolute_difference_in_changes_between_members_as_percent_of_their_mean_size": 13.3}, "PBEsol against r²SCAN+rVV10": {"on_each_member's_sign": {"agree": 5, "disagree": 0}, "on_each_pair's_order": {"agree": 10, "disagree": 0}, "mean_difference": -20.2, "mean_absolute_difference_as_percent_of_the_mean_size": 11.7, "mean_absolute_difference_in_changes_between_members_as_percent_of_their_mean_size": 10.5}, "LDA against r²SCAN+rVV10": {"on_each_member's_sign": {"agree": 5, "disagree": 0}, "on_each_pair's_order": {"agree": 10, "disagree": 0}, "mean_difference": -112.0, "mean_absolute_difference_as_percent_of_the_mean_size": 64.8, "mean_absolute_difference_in_changes_between_members_as_percent_of_their_mean_size": 24.4}, "one-shot HSE06 against r²SCAN+rVV10": {"on_each_member's_sign": {"agree": 5, "disagree": 0}, "on_each_pair's_order": {"agree": 10, "disagree": 0}, "mean_difference": 31.6, "mean_absolute_difference_as_percent_of_the_mean_size": 34.3, "mean_absolute_difference_in_changes_between_members_as_percent_of_their_mean_size": 30.2}}}, {"quantity": "the film's gap, in eV", "methods_and_checks": ["Single points, in VASP unless another code is named, on r²SCAN+rVV10 structures that the learned potential PET-MAD searched, at 0 K with static nuclei. One-shot HSE06 is HSE06's energy and levels on r²SCAN+rVV10's orbitals, without self-consistency. The crystals' ionisation energies in HSE06, one-shot or self-consistent, against 9 from photoemission on oxides and GaN: 7% off on average (our mark is 10%), and 3 are too large in size; the changes between them are 71% off (mark 50%), and 24 of 27 go the right way. This missed our marks. A search with twice the effort, from another seed, found a lower form, by over 0.02 J/m², in 3 of 34 films with an ending or moved ions that keep their phase. The largest gain was 0.09 J/m², or 8% of their mean surface energy. The records give the forms so found, but a film with no such start may have missed as much. With hydrogen on the faces, the levels depend on which of several nearly tied arrangements is lowest. In 33 of our first 94 watered films with several forms, those within 0.1 eV of each other differed by over 0.5 eV in the vacuum's step, and by up to 1.9 eV, or 30% of an ionisation energy. One-shot gaps are wider than self-consistent ones by 10% in TiO2, 32% in CeO2, and within 5% of them in our other compounds that had both."], "members": [{"member": "n = 1", "r²SCAN+rVV10": 4.7, "one-shot HSE06": 5.88}, {"member": "n = 2", "r²SCAN+rVV10": 5.08, "one-shot HSE06": 6.34}, {"member": "n = 3", "r²SCAN+rVV10": 5.07, "one-shot HSE06": 5.89}, {"member": "n = 4", "note": "Some of its molecules are on no cation, and its levels depend on how those are turned, so they aren't compared."}, {"member": "n = 5", "note": "Some of its molecules are on no cation, and its levels depend on how those are turned, so they aren't compared."}], "agreement": {"margin": 0.05, "one-shot HSE06 against r²SCAN+rVV10": {"on_each_member's_sign": {"agree": 3, "disagree": 0}, "on_each_pair's_order": {"agree": 1, "disagree": 0, "too_close_to_tell": 2}, "mean_difference": 1.09, "mean_absolute_difference_as_percent_of_the_mean_size": 22.0, "mean_absolute_difference_in_changes_between_members_as_percent_of_their_mean_size": 115.8}}}, {"quantity": "the crystal's ionisation energy through the film's faces, as their mean, in eV", "methods_and_checks": ["Single points, in VASP unless another code is named, on r²SCAN+rVV10 structures that the learned potential PET-MAD searched, at 0 K with static nuclei. One-shot HSE06 is HSE06's energy and levels on r²SCAN+rVV10's orbitals, without self-consistency. The crystals' ionisation energies in HSE06, one-shot or self-consistent, against 9 from photoemission on oxides and GaN: 7% off on average (our mark is 10%), and 3 are too large in size; the changes between them are 71% off (mark 50%), and 24 of 27 go the right way. This missed our marks. A search with twice the effort, from another seed, found a lower form, by over 0.02 J/m², in 3 of 34 films with an ending or moved ions that keep their phase. The largest gain was 0.09 J/m², or 8% of their mean surface energy. The records give the forms so found, but a film with no such start may have missed as much. With hydrogen on the faces, the levels depend on which of several nearly tied arrangements is lowest. In 33 of our first 94 watered films with several forms, those within 0.1 eV of each other differed by over 0.5 eV in the vacuum's step, and by up to 1.9 eV, or 30% of an ionisation energy. One-shot gaps are wider than self-consistent ones by 10% in TiO2, 32% in CeO2, and within 5% of them in our other compounds that had both."], "members": [{"member": "n = 1", "r²SCAN+rVV10": 6.51, "one-shot HSE06": 7.27}, {"member": "n = 2", "r²SCAN+rVV10": 6.77, "one-shot HSE06": 7.52}, {"member": "n = 3", "r²SCAN+rVV10": 5.8, "one-shot HSE06": 6.56}, {"member": "n = 4", "note": "Some of its molecules are on no cation, and its levels depend on how those are turned, so they aren't compared."}, {"member": "n = 5", "note": "Some of its molecules are on no cation, and its levels depend on how those are turned, so they aren't compared."}], "agreement": {"margin": 0.05, "one-shot HSE06 against r²SCAN+rVV10": {"on_each_member's_sign": {"agree": 3, "disagree": 0}, "on_each_pair's_order": {"agree": 3, "disagree": 0}, "mean_difference": 0.757, "mean_absolute_difference_as_percent_of_the_mean_size": 11.9, "mean_absolute_difference_in_changes_between_members_as_percent_of_their_mean_size": 1.0}}}, {"quantity": "the energy of the change from the bare film, against free H2O at 0 K, in eV for each (H2O taken up)", "methods_and_checks": ["Single points, in VASP unless another code is named, on r²SCAN+rVV10 structures that the learned potential PET-MAD searched, at 0 K with static nuclei. One-shot HSE06 is HSE06's energy and levels on r²SCAN+rVV10's orbitals, without self-consistency. r²SCAN+rVV10's adsorption energies of water, with no vibrations, against 10 heats measured on oxides' powders: 39% off on average (our mark is 25%), and 10 are too large in size; the changes between them are 59% off (mark 50%), and 26 of 33 go the right way. This missed our marks. r²SCAN+rVV10's adsorption energies of water and ammonia, with no vibrations, against 6 from thermal desorption off single faces of TiO2 and MgO: 24% off on average (our mark is 25%), and 5 are too large in size; the changes between them are 40% off (mark 50%), and 6 of 6 go the right way. This met our marks. r²SCAN+rVV10's surface energies with water, against 7 measured on powders: 62% off on average (our mark is 25%), and 0 are too large in size; the changes between them are 92% off (mark 50%), and 13 of 17 go the right way. This missed our marks. A search with twice the effort, from another seed, found a lower form, by over 0.02 J/m², in 3 of 34 films with an ending or moved ions that keep their phase. The largest gain was 0.09 J/m², or 8% of their mean surface energy. The records give the forms so found, but a film with no such start may have missed as much."], "members": [{"member": "n = 1", "r²SCAN+rVV10": -2.396, "r²SCAN": -2.28, "PBEsol": -2.111, "LDA": -2.4, "one-shot HSE06": -2.146}, {"member": "n = 2", "r²SCAN+rVV10": -2.115, "r²SCAN": -1.984, "PBEsol": -1.829, "LDA": -2.158, "one-shot HSE06": -1.819}, {"member": "n = 3", "r²SCAN+rVV10": -1.816, "r²SCAN": -1.667, "PBEsol": -1.6, "LDA": -1.984, "one-shot HSE06": -1.474}, {"member": "n = 4", "note": "Some of its molecules are on no cation, and its levels depend on how those are turned, so they aren't compared.", "r²SCAN+rVV10": -1.569, "r²SCAN": -1.421, "PBEsol": -1.378, "LDA": -1.747, "one-shot HSE06": -1.233}, {"member": "n = 5", "note": "Some of its molecules are on no cation, and its levels depend on how those are turned, so they aren't compared.", "r²SCAN+rVV10": -1.378, "r²SCAN": -1.241, "PBEsol": -1.225, "LDA": -1.585, "one-shot HSE06": -1.07}], "agreement": {"margin": 0.03, "all methods": {"on_each_member's_sign": {"agree": 5, "disagree": 0}, "on_each_pair's_order": {"agree": 10, "disagree": 0}}, "r²SCAN against r²SCAN+rVV10": {"on_each_member's_sign": {"agree": 5, "disagree": 0}, "on_each_pair's_order": {"agree": 10, "disagree": 0}, "mean_difference": 0.136, "mean_absolute_difference_as_percent_of_the_mean_size": 7.3, "mean_absolute_difference_in_changes_between_members_as_percent_of_their_mean_size": 3.2}, "PBEsol against r²SCAN+rVV10": {"on_each_member's_sign": {"agree": 5, "disagree": 0}, "on_each_pair's_order": {"agree": 10, "disagree": 0}, "mean_difference": 0.226, "mean_absolute_difference_as_percent_of_the_mean_size": 12.2, "mean_absolute_difference_in_changes_between_members_as_percent_of_their_mean_size": 13.9}, "LDA against r²SCAN+rVV10": {"on_each_member's_sign": {"agree": 5, "disagree": 0}, "on_each_pair's_order": {"agree": 10, "disagree": 0}, "mean_difference": -0.12, "mean_absolute_difference_as_percent_of_the_mean_size": 6.5, "mean_absolute_difference_in_changes_between_members_as_percent_of_their_mean_size": 21.0}, "one-shot HSE06 against r²SCAN+rVV10": {"on_each_member's_sign": {"agree": 5, "disagree": 0}, "on_each_pair's_order": {"agree": 10, "disagree": 0}, "mean_difference": 0.306, "mean_absolute_difference_as_percent_of_the_mean_size": 16.5, "mean_absolute_difference_in_changes_between_members_as_percent_of_their_mean_size": 8.7}}}, {"quantity": "the mean surface stress, in N/m", "methods_and_checks": ["Single points, in VASP unless another code is named, on r²SCAN+rVV10 structures that the learned potential PET-MAD searched, at 0 K with static nuclei. One-shot HSE06 is HSE06's energy and levels on r²SCAN+rVV10's orbitals, without self-consistency. It hasn't been checked against measurements. A search with twice the effort, from another seed, found a lower form, by over 0.02 J/m², in 3 of 34 films with an ending or moved ions that keep their phase. The largest gain was 0.09 J/m², or 8% of their mean surface energy. The records give the forms so found, but a film with no such start may have missed as much."], "members": [{"member": "n = 1", "r²SCAN+rVV10": -0.5}, {"member": "n = 2", "r²SCAN+rVV10": -1.19}, {"member": "n = 3", "r²SCAN+rVV10": -0.72}, {"member": "n = 4", "note": "Some of its molecules are on no cation, and its levels depend on how those are turned, so they aren't compared.", "r²SCAN+rVV10": -0.63}, {"member": "n = 5", "note": "Some of its molecules are on no cation, and its levels depend on how those are turned, so they aren't compared.", "r²SCAN+rVV10": -1.22}]}, {"quantity": "the polar shift in the film's middle, as a percentage of the crystal's", "methods_and_checks": ["Single points, in VASP unless another code is named, on r²SCAN+rVV10 structures that the learned potential PET-MAD searched, at 0 K with static nuclei. One-shot HSE06 is HSE06's energy and levels on r²SCAN+rVV10's orbitals, without self-consistency. It hasn't been checked against measurements. A search with twice the effort, from another seed, found a lower form, by over 0.02 J/m², in 3 of 34 films with an ending or moved ions that keep their phase. The largest gain was 0.09 J/m², or 8% of their mean surface energy. The records give the forms so found, but a film with no such start may have missed as much. With hydrogen on the faces, the levels depend on which of several nearly tied arrangements is lowest. In 33 of our first 94 watered films with several forms, those within 0.1 eV of each other differed by over 0.5 eV in the vacuum's step, and by up to 1.9 eV, or 30% of an ionisation energy."], "members": [{"member": "n = 1", "r²SCAN+rVV10": 95.0}, {"member": "n = 2", "r²SCAN+rVV10": 97.0}, {"member": "n = 3", "r²SCAN+rVV10": 97.0}, {"member": "n = 4", "note": "Some of its molecules are on no cation, and its levels depend on how those are turned, so they aren't compared.", "r²SCAN+rVV10": 97.0}, {"member": "n = 5", "note": "Some of its molecules are on no cation, and its levels depend on how those are turned, so they aren't compared.", "r²SCAN+rVV10": 97.0}]}]}